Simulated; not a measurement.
{"step": "IrO(hfac)* → Ir(hfac)* + O*", "abbreviations": {"hfac": "hexafluoroacetylacetonate, C5HO2F6"}, "face": "Ir(100)", "about": "Part of a network of reactions for the thermal atomic layer deposition of Ir on itself. The slab was cut from the crystal at rev-vdW-DF2's lattice (a = 3.859 Å), and is 7.7 Å thick, with its lowest 60% of atoms held. In rev-vdW-DF2 its surface energy is 22% above that of the lowest face that was tried, (111). In rev-vdW-DF2's tests of this slab with Cl, CO and an adatom, a finer k-mesh than the energies' moved an energy of adsorption by up to 0.009 eV (0.5%), a wider cell (where the site was the same) by 0.02 eV (0.9%), and more held layers by 0.06 eV (3.3%), where the percentages are of those energies' mean size. This face is as it was cut. A real clean Ir(100) takes on a denser, nearly hexagonal top layer, which many adsorbates undo, and which wasn't calculated.", "method": "Plane-wave PAW DFT in our DFT code. rev-vdW-DF2 made the structures and vibrations, from starts that learned potentials proposed, and r²SCAN+rVV10, optB88-vdW and RPBE are single points on those structures. optB88-vdW is close kin to rev-vdW-DF2, so their agreement shows little, and RPBE has no dispersion, so it binds large fragments too weakly. A star marks what is adsorbed. Each fragment is alone in its cell on a clean face, where a film that grows is crowded and rough. Energies are electronic, with no zero-point energy unless they say so. The slab is Ir125, with its lowest 75 atoms held, in a cell of 1.86 nm² by 25 Å, with a dipole correction. Its k-mesh is 2×2 shifted for structures and 3×3 shifted for energies, which are extrapolated from a Gaussian smearing of 0.2 eV. Each energy had a search for lower electronic states. rev-vdW-DF2's also tested for a magnet, and the other methods have spin only where it found one. Wavenumbers are with the slab held still, so by the reduced mass the stretch of a bond to one of its atoms is too low, by up to about half where that atom is much the lighter. Reactants and products are each at their lowest found, and apart, from runs that aren't among those timed here. Atoms count as bonded within 1.22 times the sum of their covalent radii plus 0.1 Å, and hollows of different stacking aren't told apart.", "search": "The learned potential PET-MAD began 18 scans and 40 guesses with the bonds half made, and refined the lowest, which it also tried at 24 other places. Another learned potential climbed from 32 copies of the lowest tops. A second search began from a low pose of IrO(hfac)* that DFT had relaxed, and DFT also tried pulling that apart. DFT tried 4 of the lowest paths, and a lower one may exist. Moves between sites and conformers are taken to be faster than the step. One calculator jumped between all these structures, which is the likely cause of any warning on its trajectory's energy.", "known_errors": ["Against 15 barriers of small molecules on Ru, Rh, Ir and NiAl, derived from measurements (three are those of functionals that match molecular beams, one of them RPBE), the mean absolute error was 0.41 eV (46% of the mean size) in rev-vdW-DF2, 0.50 (55%) in r²SCAN+rVV10, 0.35 (39%) in optB88-vdW and 0.16 (18%) in RPBE. On average rev-vdW-DF2 put the 7 from the gas 0.56 eV (77%) too low, the 5 splittings on the surface 0.29 eV (31%) too low and the 3 recombinations 0.28 eV (22%) too high. In rev-vdW-DF2, 29 differences between them of over 0.2 eV (0.87 on average) were 58% off, and 86% had the right sign. So rev-vdW-DF2 missed our pass mark (0.2 eV and 25%, with differences under 50% off and 85% right in sign). RPBE met it. Trends between faces are barely tested. No measured case had a halogen, a precursor or a large ligand, or was on Mo or a silicide.", "In all 26 whole reactions that were checked against tabulated enthalpies (of metal halides, carbonyls and RuO₄), all four methods put the way from the gaseous precursor to the film too far uphill, by a mean 1.6 to 1.9 eV a molecule (47% to 57% of the mean size). Their spread doesn't show this error, and how it's shared among the steps is unknown.", "A random 162 steps were searched again on PET-MAD alone, about three times as hard and from another seed. In rev-vdW-DF2 its top was over 0.1 eV lower (about 14% of a typical barrier) in 24, and that much higher in 11. Only 10 of the lower ones were converged saddles that lead to the products, and those were at most 0.5 eV lower.", "As a test of the program alone, VASP made r²SCAN+rVV10 single points on the same structures for 1099 steps of smaller fragments without spin. Its barriers differed from our DFT code's by a mean 0.004 eV (0.6% of their mean size), and by at most 0.03."], "outcome": "The top is a saddle that was converged on DFT's forces, with a negative curvature along its mode. DFT relaxations from its two sides gave the structures before and after it. Those could stop at 0.05 eV/Å, so either may be a shelf and no true minimum.", "top_above_the_reactants_eV": {"rev-vdW-DF2": 0.75, "r²SCAN+rVV10": 0.69, "optB88-vdW": 0.73, "RPBE": 0.84, "range": "0.15 eV, 20% of their mean size (0.06 eV without RPBE)"}, "reaction_energy_eV": {"rev-vdW-DF2": -0.04, "r²SCAN+rVV10": -0.14, "optB88-vdW": -0.05, "RPBE": 0.01, "range": "0.15 eV, of values near zero (0.10 eV without RPBE)", "signs": "too near zero to tell"}, "rates": {"about": "By transition-state theory, at kT/h over the highest in free energy of the top and the two sides, with no tunnelling, diffusion or count of equivalent paths. Where two fragments meet, a constant is per site, and is to be multiplied by both coverages. The adsorbate's atoms vibrate harmonically on a rigid slab, with imaginary modes and those under 50 cm⁻¹ raised to that, which understates the entropy of what is loosely bound.", "°C": [200, 300, 400], "forward": {"rev-vdW-DF2_zero_point_change_to_the_top_eV": -0.02, "rev-vdW-DF2_prefactor_over_the_top_at_300_°C_per_s": "4.0e+12", "log10_rate_constant_per_s": {"rev-vdW-DF2": [4.9, 6.2, 7.2], "r²SCAN+rVV10": [5.5, 6.8, 7.6], "optB88-vdW": [5.1, 6.4, 7.3], "RPBE": [3.9, 5.4, 6.5], "range": [1.6, 1.4, 1.1], "range_without_RPBE": [0.6, 0.6, 0.4]}}, "backward": {"rev-vdW-DF2_zero_point_change_to_the_top_eV": -0.02, "rev-vdW-DF2_prefactor_over_the_top_at_300_°C_per_s": "5.9e+12", "log10_rate_constant_per_s": {"rev-vdW-DF2": [4.5, 6.0, 7.0], "r²SCAN+rVV10": [4.1, 5.6, 6.7], "optB88-vdW": [4.6, 6.1, 7.1], "RPBE": [4.1, 5.6, 6.7], "range": [0.5, 0.5, 0.4], "range_without_RPBE": [0.5, 0.5, 0.4]}}}, "in_rev-vdW-DF2": {"apart": {"IrO(hfac)*": "Ir to 4 Ir; O to 1 Ir (×3); C to 1 Ir (×3)", "Ir(hfac)*": "Ir to 4 Ir; C to 1 Ir (×3); O to 2 Ir", "O*": "O to 2 Ir"}, "along_the_path": {"before": {"eV_against_the_top_on_the_structures_mesh": -0.48, "parting_Ir1–O2_Å": 1.87, "bonded": "Ir to 4 Ir; O to 1 Ir; O to 2 Ir; C to 1 Ir (×3)"}, "top": {"eV_against_the_top_on_the_structures_mesh": 0.0, "parting_Ir1–O2_Å": 2.27, "bonded": "Ir to 4 Ir; O to 2 Ir (×2); C to 1 Ir (×3)"}, "after": {"eV_against_the_top_on_the_structures_mesh": -0.6, "parting_Ir1–O2_Å": 3.21, "bonded": "Ir to 4 Ir; O to 2 Ir (×2); C to 1 Ir (×3)"}}, "at_the_top": {"bonds_to_the_slab_Å": {"Ir1–Ir(s)": [2.49, 2.49, 2.74, 2.75], "O2–Ir(s)": [1.94, 2.21], "O3–Ir(s)": [2.13, 2.17], "C4–Ir(s)": [2.15], "C5–Ir(s)": [2.15], "C7–Ir(s)": [2.14]}, "own_bonds_Å": {"Ir1–O2": 2.27, "O3–C4": 1.36, "C4–C5": 1.49, "C5–C7": 1.52, "Ir1–O8": 1.92, "C7–O8": 1.4, "C7–C9": 1.55, "C9–F10": 1.35, "C9–F11": 1.36, "C9–F12": 1.36, "C4–C13": 1.54, "C13–F14": 1.34, "C13–F15": 1.36, "C13–F16": 1.35}, "bader_charge_e": -1.39, "bader_charges_e": {"Ir1": 0.51, "O2": -0.78, "O3": -0.94, "C4": 0.51, "C5": -0.09, "C7": 0.44, "O8": -0.89, "C9": 1.75, "F10": -0.64, "F11": -0.64, "F12": -0.61, "C13": 1.78, "F14": -0.63, "F15": -0.61, "F16": -0.63}, "work_function_eV": {"clean": 5.81, "with_it": 5.86}, "d_band_centre_of_the_bonded_atoms_when_clean_eV": -2.03, "largest_move_of_a_slab_atom_Å": 0.22, "wavenumbers_cm-1": "228i 49 53 60 63 76 86 91 122 135 152 178 201 218 236 241 274 315 341 366 413 450 471 500 523 532 544 565 588 603 661 688 750 772 781 920 949 976 1059 1072 1080 1102 1126 1160 1196 1217 1315 2992", "structure_Å": "Ir1 0.00 0.00 1.77; O2 -0.98 2.04 1.55; O3 -1.54 -3.18 1.65; C4 -0.64 -4.12 2.05; C5 0.83 -3.88 2.05; H6 1.34 -4.59 2.71; C7 1.30 -2.45 2.21; O8 0.40 -1.55 2.82; C9 2.57 -2.38 3.09; F10 3.14 -1.16 3.08; F11 3.52 -3.29 2.74; F12 2.23 -2.66 4.38; C13 -1.16 -4.95 3.23; F14 -2.48 -5.20 3.15; F15 -0.94 -4.27 4.39; F16 -0.50 -6.13 3.31; Ir(s) -1.42 -1.67 0.11; Ir(s) -1.59 0.93 0.08; Ir(s) 1.41 -1.75 0.19; Ir(s) 1.49 0.99 0.04; Ir(s) -1.34 3.68 0.10; Ir(s) -1.41 -4.65 0.12; Ir(s) 1.35 -4.48 0.06"}}, "notes": ["Whatever has over nine atoms other than H is in a wider cell than the rest. Each energy is taken against its own cell's clean slab."], "run_times": ["a search for a fragment's poses with the learned potential PET-MAD (141 atoms): 1,285 s on 16 vCPUs (AMD EPYC).", "a search for a step's saddles with the learned potential PET-MAD, 2 runs (141 atoms): 1,190 to 1,711 s each on 16 vCPUs (Intel Xeon).", "rev-vdW-DF2 search for a saddle and its ends in our DFT code, with the learned potential PET-MAD choosing the steps, 4 runs (141 atoms): 1,384 to 10,649 s each on 16 vCPUs (AMD EPYC).", "rev-vdW-DF2 relaxation of a slab in our DFT code (125 atoms): 186 s on 16 vCPUs (Intel Xeon).", "a run of our DFT code that needed more memory, 2 runs (125 to 141 atoms): 450 to 744 s each on 16 vCPUs (Intel Xeon).", "rev-vdW-DF2 single point on a slab in our DFT code, with a search for lower electronic states, 2 runs (125 to 141 atoms): 508 to 863 s each on 32 vCPUs (AMD EPYC, Intel Xeon).", "r²SCAN+rVV10 single point on a slab in our DFT code, with a search for lower electronic states, 2 runs (125 to 141 atoms): 405 to 1,328 s each on 16 vCPUs (AMD EPYC, Intel Xeon).", "optB88-vdW single point on a slab in our DFT code, with a search for lower electronic states, 2 runs (125 to 141 atoms): 155 to 233 s each on 16 vCPUs (AMD EPYC).", "RPBE single point on a slab in our DFT code, with a search for lower electronic states, 2 runs (125 to 141 atoms): 188 to 231 s each on 16 vCPUs (AMD EPYC, Intel Xeon).", "rev-vdW-DF2 single point on a slab in our DFT code, with a search for lower electronic states (125 atoms): 291 s on 16 vCPUs (Intel Xeon).", "searches for saddles and their ends with a learned potential, and not DFT (141 atoms): 28 s on one shared H100.", "rev-vdW-DF2 force constants of an adsorbate by finite differences in our DFT code, 3 runs (141 atoms): 1,498 to 3,153 s each on 16 vCPUs (AMD EPYC, Intel Xeon)."]}